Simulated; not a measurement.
{"subject": "A step of wet etching: the Si–O bond of Si(CH₂Cl)(CH₃)₂–OSiH₃, attacked in water by water, with 3 further water molecules", "context": "The cluster is a free molecule that stands for one site of a silylated oxide or low-k film, with no lattice to hold it. The etchant is met in rinses and every aqueous bath. Clusters and etchants are crossed systematically, so this needn't be a workable etch, and one step's rate isn't a film's etch rate.", "cluster_smiles": "C[Si:1](C)(CCl)[O:2][SiH3]", "etchant_smiles": "[OH2:3]", "numbered_atoms": "1 is the centre, 2 leaves it, and 3 or an atom like it attacks. Protons on N, O, S and halogens are free to move, so the names are of the starting forms.", "total_charge": 0, "method": {"search": "A learned potential (OrbMol-v2), with a correction for the solvent that we fitted to DFT, searched at random for the complexes, intermediates and saddles, with protons passing directly or by way of the other molecules. It kept only paths on which the named etchant breaks the named bond, though a water may bind the centre too, and which leave the cluster's other bonds whole. So an attack by another of the molecules, on another bond or on a capping group may be faster. Most of that search ran on a quicker network that we taught to copy the potential, which then refined the lowest. All structures are closed shells, so no path by way of radicals, or of the solid's own electrons and holes, was searched.", "structures_and_vibrations": "B3LYP-D4 in PySCF, in a C-PCM continuum of water with SMD's radii (but at least 2 Å for metals), then converged the lowest candidates, followed each saddle downhill to both its ends by relaxations in short steps, and gave the vibrations, by differences of its forces. Its basis is def2-SVP on H to F, and def2-TZVP on heavier atoms without the main groups' f functions, with diffuse functions on N, chalcogens and halogens. Every structure, vibration and energy here is from DFT or beyond. ", "energies": "Final energies are single points by PySCF, in the def2-TZVPD basis with density fitting, in SMD's continuum of water at 25 °C, with SMD18's radii for Br and I and at least 2 Å for each metal. Elements past Kr have def2's scalar-relativistic core potentials, and there is no other relativity, no spin–orbit coupling and no counterpoise correction. The second continuum is C-PCM, with 1.2 times the van der Waals radii (1.32 Å for H, and at least 2.4 Å for metals) and no surface tensions. The values in a vacuum are on the same structures. There most ions with two or more negative charges don't bind their last electrons, which only the basis holds in. CCSD(T) is a composite estimate of its basis limit in a vacuum, with ωB97M-V's solvation energy added: Hartree–Fock in quadruple zeta, MP2's correlation extrapolated from triple and quadruple zeta (both by PySCF), and Psi4's DLPNO-CCSD(T) less its local MP2 in triple zeta, with its normal cut-offs, but for a tight one on pairs and looser ones on triples. The bases are jun-cc-pV(n+d)Z for H, B to F and Al to Cl, cc-pwCVnZ for the d block, and aug-cc-pwCVnZ less its highest diffuse shell for the heavier p block, with core potentials from Cu on. The d block's outer cores and the heavier p block's d shells are correlated, and other cores are frozen. On 14 small reactions of ours, the local approximation was 0.014 eV (0.6% of their mean size) from canonical CCSD(T) on average, and at most 0.04 eV (3%), and bound every complex a little too weakly.", "charges_and_bond_orders": "Charges, Wiberg's bond orders (both in intrinsic atomic orbitals) and frontier levels are ωB97M-V's in SMD. Atoms are numbered by their lines in that point's own structure, and angles are in degrees.", "free_energies": "A free energy adds to each method's energy the zero-point and thermal terms of a rigid rotor and harmonic oscillator, with Grimme's free-rotor entropy for soft modes, at 1 mol/L. Each state is the lowest arrangement that was found for it, with no symmetry number or entropy of conformers, so values are for one bond. Changes of conformer and of hydrogen bonds, the moves of protons away from an intermediate's centre or within the reactants' and products' complexes, and a metal's uptake of water are all taken to be fast.", "barriers_and_rates": "The barrier is the largest rise in free energy along the path, from the separate reactants, their complex, or any intermediate that is reached before that rise's top. B3LYP-D4, with estimated thermal terms, judges which minima off the path are so reached. But where such a minimum seemed deep enough to raise the barrier, and its way in lay within about 30 kJ/mol of that top, ωB97M-V at 25 °C settles it for all methods. Every method's barrier is along the path that is lowest by ωB97M-V, which needn't be its own lowest. Rates are Eyring's, with no tunnelling or recrossing. The continuum is that of pure water at 25 °C at every temperature, which is a rough stand-in for a hot or concentrated bath, and its own entropy is counted in the energy. Bringing molecules together costs a gas's entropy here, so a barrier from the separate reactants probably grows too fast with temperature, by roughly 15 kJ/mol in 100 K, and these rates give no reliable activation energy."}, "known_errors": "These calculations missed their check against measurements, in every method. On 31 measured rates of molecules in water, ωB97M-V's barriers are 13 kJ/mol (17%) off on average, which is over a hundredfold in rate. It orders 49 of 53 clearly different pairs of molecules' rates rightly, but its differences are about as far off as the measured ones are large. Against 19 etch rates of Si, Ge and their compounds, each taken as one site's barrier, it's 27 kJ/mol (30%) off, and orders only 16 of 21 clear pairs rightly, so it doesn't predict selectivities. Its 22 activation energies are 30 kJ/mol (51%) too low on average. No molecule tested an oxidation, fluoride's attack on Si, or any bond of Si or Ge but Si–O, and nothing tested HfO₂, ZrO₂, a low-k film or any III–V compound but AlN. For Si–O bonds, ωB97M-V's barriers are 13 kJ/mol (19%) too high on average for four methylsiloxanes with H₃O⁺ and OH⁻, but 30 (30%) too low against six etch rates of silica. In our own tests, three new searches in place of the one, with an earlier and less thorough way of following them up, moved 102 barriers by 4 kJ/mol (6%) on average, 13 of them by over 10, and by at most 26. Converging and vibrating the structures again in a triple-zeta basis on every atom moved 21 smaller cases' barriers by 1.2 kJ/mol (1.4%) on average, and by at most 4. The forces leave out the grid's response. Adding it, on a finer grid, moved 34 structures' free energies by 0.3 kJ/mol on average (0.4% of a typical barrier), and by at most 3.", "separate_reactants": {"about": "The zero of every level is the cluster alone at 1 mol/L, and the etchant together with its waters at 13.8 mol/L, which is pure water's 55.3 shared among such clusters, each in the continuum.", "cluster": {"centre": "Si2", "centre's_charge": 1.59, "centre's_neighbours": [{"atoms": "Si2–O6", "group": "O(Si), which leaves", "length_ang": 1.657, "bond_order": 0.73, "charge": -1.0, "hydrogen_bonds_accepted": 0}, {"atoms": "Si2–C1", "group": "CH₃", "length_ang": 1.857, "bond_order": 0.84, "charge": -0.91, "angle_from_the_leaving_atom": 108}, {"atoms": "Si2–C3", "group": "CH₃", "length_ang": 1.858, "bond_order": 0.84, "charge": -0.92, "angle_from_the_leaving_atom": 110}, {"atoms": "Si2–C4", "group": "CH₂(Cl)", "length_ang": 1.888, "bond_order": 0.77, "charge": -0.68, "angle_from_the_leaving_atom": 107}], "highest_filled_eV": -9.965, "lowest_empty_eV": 0.876}, "etchant_with_its_waters": {"molecules": "4 H₂O", "highest_filled_eV": -11.552}}, "mechanism": "associative: the centre takes a new group, and the bond breaks afterwards", "lowest_path_found": [{"point": "the reactants' complex", "molecules": "Si₂C₃H₁₁OCl + 4 H₂O", "free_energy_at_25_C_kJ_per_mol": {"ωB97M-V": 22.5, "PBE0-D3(BJ)": 20.3, "r²SCAN-D4": 20.2, "LC-ωPBE-D3(BJ)": 22.7, "ωB97M-V in C-PCM": 27.8}, "energy_without_thermal_terms_by_ωB97M-V_kJ_per_mol": -25.5, "centre": "Si2", "centre's_charge": 1.57, "centre's_neighbours": [{"atoms": "Si2–O6", "group": "O(Si), which leaves", "length_ang": 1.67, "bond_order": 0.71, "charge": -0.99, "hydrogen_bonds_accepted": 1}, {"atoms": "Si2–C1", "group": "CH₃", "length_ang": 1.855, "bond_order": 0.85, "charge": -0.9, "angle_from_the_leaving_atom": 108}, {"atoms": "Si2–C3", "group": "CH₃", "length_ang": 1.856, "bond_order": 0.85, "charge": -0.91, "angle_from_the_leaving_atom": 110}, {"atoms": "Si2–C4", "group": "CH₂(Cl)", "length_ang": 1.887, "bond_order": 0.78, "charge": -0.67, "angle_from_the_leaving_atom": 106}]}, {"point": "saddle 1", "what": "Between the two ends of its descents, Si2–O8 forms.", "unstable_mode_per_cm": "62i", "that_mode_mostly_changes": ["Si2–O8"], "free_energy_at_25_C_kJ_per_mol": {"ωB97M-V": 125.1, "PBE0-D3(BJ)": 129.7, "r²SCAN-D4": 122.8, "LC-ωPBE-D3(BJ)": 130.5, "ωB97M-V in C-PCM": 128.8}, "energy_without_thermal_terms_by_ωB97M-V_kJ_per_mol": 73.2, "centre": "Si2", "centre's_charge": 1.54, "centre's_neighbours": [{"atoms": "Si2–O6", "group": "O(Si), which leaves", "length_ang": 1.781, "bond_order": 0.55, "charge": -1.0, "hydrogen_bonds_accepted": 1}, {"atoms": "Si2–C1", "group": "CH₃", "length_ang": 1.906, "bond_order": 0.79, "charge": -0.89, "angle_from_the_leaving_atom": 92}, {"atoms": "Si2–C3", "group": "CH₃", "length_ang": 1.875, "bond_order": 0.81, "charge": -0.9, "angle_from_the_leaving_atom": 99}, {"atoms": "Si2–C4", "group": "CH₂(Cl)", "length_ang": 1.953, "bond_order": 0.7, "charge": -0.65, "angle_from_the_leaving_atom": 157}, {"atoms": "Si2–O8", "group": "OH₂", "length_ang": 1.97, "bond_order": 0.4, "charge": -0.7, "hydrogen_bonds_accepted": 0, "angle_from_the_leaving_atom": 79}], "other_imaginary_modes_counted_as_real_per_cm": ["70i"]}, {"point": "intermediate 1", "what": "an adduct", "molecules": "Si₂C₃H₁₃O₂Cl + 3 H₂O", "free_energy_at_25_C_kJ_per_mol": {"ωB97M-V": 123.6, "PBE0-D3(BJ)": 123.3, "r²SCAN-D4": 116.4, "LC-ωPBE-D3(BJ)": 127.3, "ωB97M-V in C-PCM": 127.0}, "energy_without_thermal_terms_by_ωB97M-V_kJ_per_mol": 69.1, "centre": "Si2", "centre's_charge": 1.55, "centre's_neighbours": [{"atoms": "Si2–O6", "group": "O(Si), which leaves", "length_ang": 1.814, "bond_order": 0.49, "charge": -1.01, "hydrogen_bonds_accepted": 1}, {"atoms": "Si2–C1", "group": "CH₃", "length_ang": 1.892, "bond_order": 0.8, "charge": -0.89, "angle_from_the_leaving_atom": 91}, {"atoms": "Si2–C3", "group": "CH₃", "length_ang": 1.883, "bond_order": 0.81, "charge": -0.9, "angle_from_the_leaving_atom": 96}, {"atoms": "Si2–C4", "group": "CH₂(Cl)", "length_ang": 1.974, "bond_order": 0.67, "charge": -0.66, "angle_from_the_leaving_atom": 164}, {"atoms": "Si2–O9", "group": "OH₂", "length_ang": 1.87, "bond_order": 0.47, "charge": -0.68, "hydrogen_bonds_accepted": 0, "angle_from_the_leaving_atom": 81}]}, {"point": "saddle 2", "what": "Between the two ends of its descents, H27 moves from O10 to O8.", "unstable_mode_per_cm": "501i", "that_mode_mostly_changes": ["O10–H27", "O8–H27"], "free_energy_at_25_C_kJ_per_mol": {"ωB97M-V": 122.5, "PBE0-D3(BJ)": 119.6, "r²SCAN-D4": 109.5, "LC-ωPBE-D3(BJ)": 125.0, "ωB97M-V in C-PCM": 129.5}, "energy_without_thermal_terms_by_ωB97M-V_kJ_per_mol": 76.2, "note": "By ωB97M-V, with the thermal terms, it lies under a neighbouring minimum, and so is no barrier from that side.", "centre": "Si2", "centre's_charge": 1.55, "centre's_neighbours": [{"atoms": "Si2–O6", "group": "O(Si), which leaves", "length_ang": 1.864, "bond_order": 0.45, "charge": -1.01, "hydrogen_bonds_accepted": 1}, {"atoms": "Si2–C1", "group": "CH₃", "length_ang": 1.897, "bond_order": 0.79, "charge": -0.89, "angle_from_the_leaving_atom": 91}, {"atoms": "Si2–C3", "group": "CH₃", "length_ang": 1.886, "bond_order": 0.8, "charge": -0.9, "angle_from_the_leaving_atom": 91}, {"atoms": "Si2–C4", "group": "CH₂(Cl)", "length_ang": 1.985, "bond_order": 0.65, "charge": -0.67, "angle_from_the_leaving_atom": 170}, {"atoms": "Si2–O10", "group": "OH", "length_ang": 1.798, "bond_order": 0.56, "charge": -0.75, "hydrogen_bonds_accepted": 1, "angle_from_the_leaving_atom": 83}], "other_changing_bonds": [{"atoms": "O8–H27", "length_ang": 1.196, "bond_order": 0.43}, {"atoms": "O10–H27", "length_ang": 1.22, "bond_order": 0.4}], "other_imaginary_modes_counted_as_real_per_cm": ["61i"]}, {"point": "intermediate 2", "what": "an adduct", "molecules": "Si₂C₃H₁₂O₂Cl⁻ + H₃O⁺ + 2 H₂O", "free_energy_at_25_C_kJ_per_mol": {"ωB97M-V": 132.7, "PBE0-D3(BJ)": 128.7, "r²SCAN-D4": 118.2, "LC-ωPBE-D3(BJ)": 137.0, "ωB97M-V in C-PCM": 141.1}, "energy_without_thermal_terms_by_ωB97M-V_kJ_per_mol": 75.0, "centre": "Si2", "centre's_charge": 1.54, "centre's_neighbours": [{"atoms": "Si2–O6", "group": "O(Si), which leaves", "length_ang": 1.909, "bond_order": 0.41, "charge": -1.01, "hydrogen_bonds_accepted": 1}, {"atoms": "Si2–C1", "group": "CH₃", "length_ang": 1.897, "bond_order": 0.79, "charge": -0.89, "angle_from_the_leaving_atom": 90}, {"atoms": "Si2–C3", "group": "CH₃", "length_ang": 1.889, "bond_order": 0.8, "charge": -0.89, "angle_from_the_leaving_atom": 89}, {"atoms": "Si2–C4", "group": "CH₂(Cl)", "length_ang": 1.991, "bond_order": 0.64, "charge": -0.67, "angle_from_the_leaving_atom": 173}, {"atoms": "Si2–O11", "group": "OH", "length_ang": 1.757, "bond_order": 0.61, "charge": -0.82, "hydrogen_bonds_accepted": 1, "angle_from_the_leaving_atom": 83}]}, {"point": "saddle 3", "what": "Between the two ends of its descents, Si2–O6 breaks, H23 moves from O8 to O11 and H30 moves from O11 to O6.", "unstable_mode_per_cm": "737i", "that_mode_mostly_changes": ["O11–H23", "O8–H23"], "free_energy_at_25_C_kJ_per_mol": {"ωB97M-V": 134.1, "PBE0-D3(BJ)": 127.9, "r²SCAN-D4": 115.9, "LC-ωPBE-D3(BJ)": 136.5, "ωB97M-V in C-PCM": 142.0}, "energy_without_thermal_terms_by_ωB97M-V_kJ_per_mol": 84.5, "centre": "Si2", "centre's_charge": 1.53, "centre's_neighbours": [{"atoms": "Si2–O6", "group": "O(Si), which leaves", "length_ang": 2.081, "bond_order": 0.31, "charge": -1.0, "hydrogen_bonds_accepted": 1}, {"atoms": "Si2–C1", "group": "CH₃", "length_ang": 1.882, "bond_order": 0.81, "charge": -0.89, "angle_from_the_leaving_atom": 86}, {"atoms": "Si2–C3", "group": "CH₃", "length_ang": 1.887, "bond_order": 0.8, "charge": -0.89, "angle_from_the_leaving_atom": 88}, {"atoms": "Si2–C4", "group": "CH₂(Cl)", "length_ang": 1.967, "bond_order": 0.67, "charge": -0.67, "angle_from_the_leaving_atom": 175}, {"atoms": "Si2–O10", "group": "OH", "length_ang": 1.727, "bond_order": 0.66, "charge": -0.85, "hydrogen_bonds_accepted": 1, "angle_from_the_leaving_atom": 81}], "other_changing_bonds": [{"atoms": "O6–H30", "length_ang": 1.435, "bond_order": 0.24}, {"atoms": "O8–H23", "length_ang": 1.209, "bond_order": 0.42}, {"atoms": "O11–H23", "length_ang": 1.21, "bond_order": 0.42}, {"atoms": "O11–H30", "length_ang": 1.066, "bond_order": 0.6}]}, {"point": "the products' complex", "molecules": "SiC₃H₉OCl + SiH₄O + 3 H₂O", "free_energy_at_25_C_kJ_per_mol": {"ωB97M-V": 32.7, "PBE0-D3(BJ)": 26.2, "r²SCAN-D4": 26.6, "LC-ωPBE-D3(BJ)": 32.5, "ωB97M-V in C-PCM": 33.4}, "energy_without_thermal_terms_by_ωB97M-V_kJ_per_mol": -13.2, "centre": "Si2", "centre's_charge": 1.58, "centre's_neighbours": [{"atoms": "Si2–O6", "group": "OH(Si), which leaves", "length_ang": 3.745, "bond_order": 0, "charge": -0.91, "hydrogen_bonds_accepted": 1}, {"atoms": "Si2–C1", "group": "CH₃", "length_ang": 1.858, "bond_order": 0.84, "charge": -0.9}, {"atoms": "Si2–C3", "group": "CH₃", "length_ang": 1.857, "bond_order": 0.85, "charge": -0.91}, {"atoms": "Si2–C4", "group": "CH₂(Cl)", "length_ang": 1.892, "bond_order": 0.76, "charge": -0.68}, {"atoms": "Si2–O11", "group": "OH", "length_ang": 1.669, "bond_order": 0.74, "charge": -0.88, "hydrogen_bonds_accepted": 1}]}], "barrier": {"at_25_C_kJ_per_mol": {"ωB97M-V": 134.1, "PBE0-D3(BJ)": 129.7, "r²SCAN-D4": 122.8, "LC-ωPBE-D3(BJ)": 137.0, "ωB97M-V in C-PCM": 142.0}, "range_over_the_methods_kJ_per_mol": 19.2, "that_range_as_percent_of_ωB97M-V's_barrier": 14, "by_ωB97M-V_it_runs": "from the separate reactants to saddle 3", "its_parts_by_ωB97M-V_kJ_per_mol": {"energy_in_a_vacuum": 83.5, "the_continuum": 1.0, "zero_point_energy": -0.7, "thermal_enthalpy": -4.5, "minus_T_times_entropy": 54.8}, "the_same_rise_by_the_structures'_B3LYP-D4_kJ_per_mol": 146.1}, "rates": [{"celsius": 25, "barrier_by_ωB97M-V_kJ_per_mol": 134.1, "log10_of_the_rate_per_second_in_pure_water": {"ωB97M-V": -10.7, "PBE0-D3(BJ)": -9.9, "r²SCAN-D4": -8.7, "LC-ωPBE-D3(BJ)": -11.2, "ωB97M-V in C-PCM": -12.1}}, {"celsius": 80, "barrier_by_ωB97M-V_kJ_per_mol": 144.5, "log10_of_the_rate_per_second_in_pure_water": {"ωB97M-V": -8.5, "PBE0-D3(BJ)": -7.6, "r²SCAN-D4": -6.6, "LC-ωPBE-D3(BJ)": -8.9, "ωB97M-V in C-PCM": -9.7}}, {"celsius": 160, "barrier_by_ωB97M-V_kJ_per_mol": 159.7, "log10_of_the_rate_per_second_in_pure_water": {"ωB97M-V": -6.3, "PBE0-D3(BJ)": -5.6, "r²SCAN-D4": -4.5, "LC-ωPBE-D3(BJ)": -6.6, "ωB97M-V in C-PCM": -7.3}}], "another_path": {"mechanism": "associative: the centre takes a new group, and the bond breaks afterwards", "points": ["the reactants' complex", "saddle 1", "intermediate 1", {"point": "saddle 4", "what": "Between the two ends of its descents, Si2–O6 breaks and H30 moves from O11 to O6.", "unstable_mode_per_cm": "116i", "that_mode_mostly_changes": ["Si2–O6", "O6–H30"], "free_energy_at_25_C_kJ_per_mol": {"ωB97M-V": 137.0, "PBE0-D3(BJ)": 131.9, "r²SCAN-D4": 122.6, "LC-ωPBE-D3(BJ)": 138.8, "ωB97M-V in C-PCM": 143.3}, "energy_without_thermal_terms_by_ωB97M-V_kJ_per_mol": 86.4, "centre": "Si2", "centre's_charge": 1.54, "centre's_neighbours": [{"atoms": "Si2–O6", "group": "O(Si), which leaves", "length_ang": 2.138, "bond_order": 0.29, "charge": -1.03, "hydrogen_bonds_accepted": 1}, {"atoms": "Si2–C1", "group": "CH₃", "length_ang": 1.877, "bond_order": 0.83, "charge": -0.89, "angle_from_the_leaving_atom": 88}, {"atoms": "Si2–C3", "group": "CH₃", "length_ang": 1.882, "bond_order": 0.81, "charge": -0.89, "angle_from_the_leaving_atom": 86}, {"atoms": "Si2–C4", "group": "CH₂(Cl)", "length_ang": 1.944, "bond_order": 0.69, "charge": -0.66, "angle_from_the_leaving_atom": 169}, {"atoms": "Si2–O11", "group": "OH", "length_ang": 1.733, "bond_order": 0.63, "charge": -0.81, "hydrogen_bonds_accepted": 1, "angle_from_the_leaving_atom": 78}], "other_changing_bonds": [{"atoms": "O6–H30", "length_ang": 1.959, "bond_order": 0.04}]}, "the products' complex"], "barrier_at_25_C_kJ_per_mol": {"ωB97M-V": 137.0, "PBE0-D3(BJ)": 131.9, "r²SCAN-D4": 122.8, "LC-ωPBE-D3(BJ)": 138.8, "ωB97M-V in C-PCM": 143.3}}, "net_reaction": {"about": "That bond's reaction with the neutral reagent, between separate molecules in the continuum with no explicit water, each at 1 mol/L but for water, which is pure. Against eight measured equilibria, ωB97M-V's net reactions are 28 kJ/mol (109%) too favourable for the four in which HF replaces a borate's OH, and 6 (47%) off on average for the rest.", "smiles": "C[Si](C)(CCl)O[SiH3] + O >> C[Si](C)(O)CCl + O[SiH3]", "free_energy_at_25_C_kJ_per_mol": {"ωB97M-V": 7.6, "PBE0-D3(BJ)": 8.1, "r²SCAN-D4": 6.5, "LC-ωPBE-D3(BJ)": 10.4, "CCSD(T)": 9.5, "ωB97M-V in C-PCM": 7.9}, "energy_without_thermal_terms_by_ωB97M-V_kJ_per_mol": 23.7}, "other_saddles_or_held_points": {"about": "These are the structures' own B3LYP-D4 energies, with no thermal terms, above the reactants' complex. None is on the paths above.", "list": [{"between": ["the reactants' complex", "intermediate 2"], "is_a_saddle": true, "energy_kJ_per_mol": 119.8, "changing_bonds_ang": ["Si–O 1.84", "O–H 1.54", "O–H 1.03", "O–H 1.31", "O–H 1.13"]}, {"between": ["the reactants' complex", "the products' complex"], "is_a_saddle": true, "energy_kJ_per_mol": 124.6, "changing_bonds_ang": ["Si–O 1.90", "Si–O 1.86", "O–H 1.54", "O–H 1.55", "O–H 1.03", "O–H 1.17", "O–H 1.26", "O–H 1.03"]}]}, "starts_in_the_search": 9858, "series": ["Si(CH₃)₂R–OSiH₃, in which what changes is the group R on the centre", "Si(CH₂Cl)(CH₃)₂–OSiH₃ with each etchant"], "structures_ang": {"the separate cluster": ["C -0.758 1.042 1.880", "Si -0.180 -0.002 0.457", "C 1.133 -1.222 0.944", "C -1.672 -0.904 -0.266", "Cl -1.213 -1.819 -1.777", "O 0.403 1.002 -0.726", "Si 1.142 1.076 -2.189", "H -1.189 0.407 2.672", "H -1.528 1.763 1.559", "H 0.085 1.605 2.314", "H 1.471 -1.816 0.081", "H 2.007 -0.701 1.368", "H 0.745 -1.917 1.708", "H -2.473 -0.210 -0.557", "H -2.088 -1.643 0.434", "H 0.132 1.167 -3.271", "H 1.990 2.292 -2.217", "H 1.993 -0.119 -2.412"], "the reactants' complex": ["C 0.222 2.512 0.541", "Si -0.773 1.346 -0.503", "C -1.937 2.215 -1.658", "C 0.406 0.235 -1.471", "Cl -0.512 -1.096 -2.321", "O -1.628 0.338 0.518", "Si -3.035 -0.525 0.568", "O 3.233 -2.172 -0.314", "O 2.837 -0.175 1.531", "O 0.325 -1.138 2.059", "O 0.702 -3.133 0.170", "H -0.444 3.187 1.104", "H 0.849 1.966 1.261", "H 0.880 3.131 -0.092", "H -2.671 2.814 -1.093", "H -1.370 2.898 -2.312", "H -2.488 1.506 -2.296", "H 1.138 -0.262 -0.821", "H 0.947 0.786 -2.252", "H -3.859 -0.240 -0.631", "H -3.782 -0.139 1.788", "H -2.715 -1.970 0.624", "H 3.193 -1.434 0.345", "H 3.962 -2.738 -0.021", "H 2.758 0.682 1.087", "H 1.907 -0.432 1.759", "H 0.397 -1.892 1.424", "H -0.346 -0.556 1.654", "H 0.178 -2.843 -0.595", "H 1.629 -2.869 -0.054"], "saddle 1": ["C 1.193 1.679 -1.746", "Si 0.738 0.278 -0.536", "C 1.104 -1.427 -1.225", "C 2.330 0.520 0.570", "Cl 2.361 2.118 1.478", "O -0.985 0.391 -0.972", "Si -2.058 1.622 -1.070", "O -0.112 -0.012 1.217", "O -2.322 -1.986 -1.124", "O 1.041 -0.717 3.542", "O -2.480 -1.208 1.509", "H 2.281 1.740 -1.906", "H 0.871 2.661 -1.358", "H 0.699 1.538 -2.722", "H 2.186 -1.562 -1.385", "H 0.593 -1.587 -2.187", "H 0.770 -2.214 -0.529", "H 3.215 0.546 -0.081", "H 2.489 -0.250 1.336", "H -3.427 1.078 -0.878", "H -2.009 2.291 -2.397", "H -1.804 2.650 -0.026", "H 0.391 -0.264 2.037", "H -1.031 -0.397 1.291", "H -1.764 -1.172 -1.180", "H -1.703 -2.722 -1.243", "H 1.709 -1.415 3.445", "H 1.523 0.025 3.942", "H -3.233 -0.603 1.594", "H -2.566 -1.601 0.606"], "intermediate 1": ["C 0.261 -0.133 2.502", "Si -0.797 -0.398 0.956", "C -2.500 0.395 0.836", "C -1.382 -2.167 1.607", "Cl -2.483 -3.131 0.474", "O 0.079 0.936 0.094", "Si -0.317 2.294 -0.715", "O 2.936 0.534 -2.615", "O -0.222 -1.339 -0.554", "O 2.785 0.682 0.097", "O 0.460 -0.491 -2.854", "H 1.275 -0.528 2.318", "H -0.137 -0.653 3.387", "H 0.364 0.938 2.733", "H -2.895 0.295 -0.189", "H -2.471 1.471 1.073", "H -3.223 -0.084 1.514", "H -0.552 -2.854 1.832", "H -1.975 -2.036 2.522", "H -0.882 3.335 0.185", "H 0.911 2.849 -1.342", "H -1.313 2.042 -1.792", "H 3.623 -0.090 -2.895", "H 2.988 0.558 -1.624", "H 0.041 -0.915 -1.457", "H -0.644 -2.201 -0.721", "H 3.019 -0.132 0.566", "H 1.796 0.739 0.156", "H 1.372 -0.090 -2.831", "H -0.117 0.172 -3.263"], "saddle 2": ["C -2.299 1.485 0.021", "Si -0.453 1.226 -0.327", "C 0.832 2.291 0.550", "C -0.574 2.331 -1.972", "Cl 0.985 2.452 -2.966", "O -0.338 -0.068 1.009", "Si -1.329 -1.270 1.482", "O 1.781 -1.759 -0.690", "O 2.186 -0.663 1.693", "O 0.135 -0.124 -1.359", "O 0.607 -4.116 -0.278", "H -2.699 2.399 -0.446", "H -2.506 1.529 1.102", "H -2.874 0.637 -0.390", "H 1.844 1.916 0.323", "H 0.711 2.262 1.644", "H 0.791 3.340 0.217", "H -1.328 1.976 -2.692", "H -0.817 3.371 -1.713", "H -2.087 -1.866 0.348", "H -0.524 -2.357 2.107", "H -2.324 -0.815 2.493", "H 1.360 -2.653 -0.533", "H 2.100 -1.433 0.202", "H 1.259 -0.328 1.544", "H 2.749 0.125 1.662", "H 0.941 -0.971 -1.010", "H 0.360 0.140 -2.266", "H 1.201 -4.874 -0.400", "H 0.312 -4.180 0.645"], "intermediate 2": ["C -2.212 -0.043 1.689", "Si -0.511 -0.045 0.849", "C 0.367 -1.681 0.504", "C 0.395 0.309 2.587", "Cl 2.246 0.474 2.521", "O -1.340 -0.159 -0.867", "Si -2.627 0.615 -1.490", "O 0.309 -0.804 -2.819", "O 1.646 1.128 -1.828", "O 3.648 0.185 -0.463", "O 0.161 1.437 0.185", "H -2.706 0.931 1.526", "H -2.158 -0.197 2.778", "H -2.868 -0.819 1.263", "H 0.741 -2.154 1.425", "H 1.236 -1.508 -0.151", "H -0.294 -2.393 -0.015", "H 0.230 -0.522 3.287", "H 0.070 1.238 3.082", "H -3.910 -0.081 -1.187", "H -2.763 2.013 -0.992", "H -2.501 0.678 -2.973", "H 0.733 -1.661 -2.658", "H -0.359 -0.685 -2.076", "H 2.478 0.753 -1.380", "H 1.204 0.342 -2.328", "H 3.857 -0.736 -0.687", "H 3.234 0.140 0.421", "H 0.997 1.316 -1.026", "H 0.698 1.932 0.821"], "saddle 3": ["C 0.663 1.384 0.910", "Si -0.645 0.752 -0.286", "C -2.450 1.234 -0.021", "C -0.368 2.070 -1.720", "Cl 1.329 2.081 -2.463", "O -0.942 -0.779 1.092", "Si -2.238 -1.751 1.257", "O 1.869 -1.940 -0.552", "O 3.586 0.038 -1.103", "O -0.265 -0.592 -1.303", "O 1.231 -1.801 1.767", "H 1.563 0.752 0.866", "H 0.298 1.362 1.948", "H 0.970 2.413 0.666", "H -2.704 1.273 1.049", "H -3.117 0.496 -0.497", "H -2.686 2.214 -0.466", "H -1.036 1.934 -2.584", "H -0.504 3.093 -1.343", "H -2.861 -2.118 -0.046", "H -1.828 -3.020 1.927", "H -3.310 -1.141 2.094", "H 1.637 -1.935 0.635", "H 2.586 -1.266 -0.725", "H 2.937 0.711 -1.385", "H 3.993 0.411 -0.304", "H 1.035 -1.500 -0.911", "H -0.102 -0.331 -2.222", "H 1.077 -2.677 2.158", "H 0.280 -1.368 1.560"], "the products' complex": ["C 2.128 1.099 -1.872", "Si 1.570 0.628 -0.163", "C 2.967 0.398 1.039", "C 0.406 1.993 0.438", "Cl -0.265 1.643 2.101", "O -1.720 -0.682 -1.381", "Si -1.941 0.114 -2.816", "O -2.186 -2.184 2.538", "O -2.990 -0.070 0.989", "O 0.428 -2.372 1.812", "O 0.692 -0.784 -0.304", "H 2.662 2.063 -1.855", "H 2.811 0.335 -2.279", "H 1.273 1.197 -2.561", "H 3.529 1.340 1.156", "H 3.665 -0.375 0.679", "H 2.598 0.094 2.030", "H 0.919 2.963 0.513", "H -0.463 2.111 -0.224", "H -1.546 1.541 -2.704", "H -3.385 0.019 -3.129", "H -1.144 -0.514 -3.900", "H -0.794 -0.751 -1.006", "H -2.703 -2.967 2.292", "H -2.412 0.622 1.352", "H -2.540 -1.450 1.973", "H 0.949 -2.042 2.560", "H -0.518 -2.325 2.111", "H 0.604 -1.370 0.504", "H -2.595 -0.274 0.108"], "saddle 4": ["C -2.618 0.059 0.907", "Si -1.079 -0.187 -0.138", "C -0.187 -1.843 -0.094", "C -1.876 -0.443 -1.893", "Cl -2.922 0.951 -2.479", "O 0.096 0.307 1.578", "Si -0.218 0.410 3.158", "O 2.633 -0.087 0.973", "O 1.229 1.178 -2.638", "O 3.180 -0.025 -1.627", "O -0.236 1.234 -0.666", "H -2.708 1.110 1.226", "H -2.586 -0.562 1.816", "H -3.531 -0.201 0.349", "H -0.665 -2.583 -0.756", "H -0.149 -2.253 0.926", "H 0.851 -1.713 -0.439", "H -2.544 -1.316 -1.891", "H -1.129 -0.592 -2.687", "H -1.154 1.521 3.505", "H -0.824 -0.836 3.722", "H 1.038 0.655 3.929", "H 3.129 0.595 1.449", "H 1.666 0.070 1.211", "H 1.495 2.077 -2.895", "H 2.078 0.676 -2.265", "H 2.976 -0.066 -0.645", "H 3.228 -0.946 -1.926", "H 0.550 1.243 -1.797", "H 0.278 1.568 0.090"]}, "run_times": ["search by a learned potential (OrbMol-v2) plus a model of solvation (30 atoms): 875 s on 32 vCPUs (AMD EPYC).", "convergence of saddles, with the descents to their ends, by B3LYP-D4 in C-PCM water, in PySCF, 6 runs (30 atoms): 572 to 1,029 s each on 8 vCPUs (AMD EPYC).", "relaxation of the lowest candidates by B3LYP-D4 in C-PCM water, in PySCF, 4 runs (30 atoms): 467 to 501 s each on 8 vCPUs (AMD EPYC).", "vibrations by B3LYP-D4 in C-PCM water, in PySCF, 8 runs (30 atoms): 629 to 1,123 s each on 32 vCPUs (AMD EPYC, Intel Xeon).", "def2-TZVPD single points in PySCF, in four functionals in SMD water, and in ωB97M-V also in C-PCM and a vacuum, 14 runs (3 to 30 atoms): 18 to 1,937 s each on 4 vCPUs (AMD EPYC, Intel Xeon).", "search by a learned potential (OrbMol-v2) plus a model of solvation, 3 runs (12 to 18 atoms): 102 to 287 s each on 16 vCPUs (AMD EPYC, Intel Xeon).", "relaxation of the lowest candidates by B3LYP-D4 in C-PCM water, in PySCF, 5 runs (3 to 18 atoms): 17 to 383 s each on 4 vCPUs (AMD EPYC, Intel Xeon).", "vibrations by B3LYP-D4 in C-PCM water, in PySCF (18 atoms): 253 s on 16 vCPUs (AMD EPYC).", "vibrations by B3LYP-D4 in C-PCM water, in PySCF, 4 runs (3 to 15 atoms): 7 to 501 s each on 4 vCPUs (AMD EPYC, Intel Xeon).", "search by a learned potential (OrbMol-v2) plus a model of solvation, 2 runs (3 to 6 atoms): 10 to 18 s each on 4 vCPUs (AMD EPYC)."]}